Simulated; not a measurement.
{"formula": "Ba5Zn2(BO3)4F2", "space_group": "C2/c", "property": "dielectric response", "method": {"name": "r²SCAN perturbation theory, at 0 K", "program": "dft", "known_error": "In our tests against measurements, in r²SCAN, electronic permittivities of main-group and closed-shell compounds were typically 4% too high (65 crystals), and static ones under 20 were 4% off (85, mostly measured at room temperature)."}, "notes": ["The indices and the reflectance, at normal incidence, hold well below the gap and above the vibrations, and the polarisability is by Clausius and Mossotti's relation. A single permittivity is a mean over directions, and the single index and the reflectance follow from the mean electronic permittivity. The principal indices are listed lowest first, and the birefringence is their spread.", "Tensors have x along a and y in the plane of a and b, and a Born tensor is that of the atom at its site's listed position, with a row for each direction of the field. An element's sites are numbered in the structure's order.", "The listed frequencies are harmonic, at Γ and transverse, with each degenerate set given once. Stability away from Γ wasn't calculated.", "The remaining notes are on the crystal's structure and ground state.", "The gap in r²SCAN is typically 20 to 30% too narrow, by our tests."], "values": {"static_permittivity": 10.5, "electronic_permittivity": 3.02, "ionic_permittivity": 7.46, "refractive_index": 1.74, "principal_refractive_indices": [1.717, 1.737, 1.757], "birefringence": 0.04, "reflectance_below_the_gap": 0.073, "electronic_polarisability_Å3_per_formula_unit": 34.8, "static_permittivity_tensor": [[10.3, 0, -0.4], [0, 9.77, 0], [-0.4, 0, 11.4]], "electronic_permittivity_tensor": [[3.07, 0, 0.03], [0, 2.95, 0], [0.03, 0, 3.03]], "born_charges_e": [{"site": "Ba1", "mean": 2.63, "tensor": [[2.68, 0, -0.15], [0, 2.42, 0], [-0.13, 0, 2.8]]}, {"site": "Ba2", "mean": 2.73, "tensor": [[2.61, 0.18, 0.03], [0.19, 2.77, 0.05], [0.02, 0.05, 2.8]]}, {"site": "Ba3", "mean": 2.69, "tensor": [[2.79, -0.08, 0], [0, 2.52, -0.01], [-0.02, 0.04, 2.76]]}, {"site": "Zn", "mean": 2.01, "tensor": [[2.09, 0.04, -0.07], [0.15, 2.03, -0.01], [0.03, 0.09, 1.91]]}, {"site": "B1", "mean": 1.92, "tensor": [[2.48, 0.38, 0.52], [0.27, 2.4, -0.59], [0.56, -0.68, 0.87]]}, {"site": "B2", "mean": 1.98, "tensor": [[2.6, 0.66, 0.25], [0.54, 0.81, -0.82], [0.08, -0.62, 2.53]]}, {"site": "O1", "mean": -1.96, "tensor": [[-2.52, 0.27, -0.46], [0.18, -1.68, 0.15], [-0.47, 0.21, -1.67]]}, {"site": "O2", "mean": -1.9, "tensor": [[-1.77, 0.07, -0.09], [0.1, -2.25, 0.34], [-0.11, 0.32, -1.67]]}, {"site": "O3", "mean": -1.9, "tensor": [[-2.45, -0.61, 0.05], [-0.46, -1.89, 0.02], [0.02, 0.02, -1.35]]}, {"site": "O4", "mean": -1.83, "tensor": [[-2.31, -0.35, 0.31], [-0.36, -1.35, 0.12], [0.32, 0.1, -1.84]]}, {"site": "O5", "mean": -1.8, "tensor": [[-1.43, -0.07, -0.02], [-0.07, -1.81, 0.48], [0.02, 0.42, -2.14]]}, {"site": "O6", "mean": -1.85, "tensor": [[-2.19, -0.06, -0.51], [-0.04, -1.29, 0.26], [-0.46, 0.16, -2.06]]}, {"site": "F", "mean": -1.41, "tensor": [[-1.24, -0.05, 0.07], [-0.07, -1.48, 0.01], [0.07, -0.04, -1.53]]}], "infrared_active_frequencies_cm-1": [54, 56, 65, 74, 76, 83, 84, 89, 94, 96, 102, 107, 119, 123, 128, 133, 136, 136, 147, 153, 155, 156, 163, 167, 170, 179, 180, 184, 188, 192, 198, 210, 219, 223, 241, 243, 263, 266, 281, 301, 310, 312, 325, 337, 360, 368, 434, 454, 560, 564, 589, 598, 602, 607, 622, 623, 751, 762, 766, 767, 928, 930, 931, 935, 1197, 1203, 1236, 1245, 1255, 1262, 1298, 1346], "permittivity_that_each_adds": [0.01, 0.04, 0.05, 0.21, 0.02, 0.01, 0.15, 0.02, 0.02, 0.01, 0.01, 0.3, 0.41, 0.12, 0.25, 0.26, 0.37, 0.02, 0.1, 0.5, 0.23, 0.09, 0.57, 0.08, 0.3, 0.29, 0.78, 0.06, 0.19, 0.01, 0.67, 0.01, 0.31, 0.01, 0.0, 0.12, 0.03, 0.05, 0.01, 0.01, 0.13, 0.01, 0.04, 0.04, 0.05, 0.0, 0.02, 0.05, 0.0, 0.0, 0.0, 0.01, 0.01, 0.0, 0.0, 0.0, 0.02, 0.02, 0.0, 0.01, 0.0, 0.0, 0.0, 0.0, 0.13, 0.02, 0.05, 0.03, 0.03, 0.02, 0.0, 0.02], "other_optical_frequencies_cm-1": [53, 55, 62, 66, 77, 80, 81, 85, 90, 96, 99, 103, 106, 108, 114, 121, 122, 125, 140, 141, 143, 148, 153, 155, 156, 161, 164, 168, 172, 177, 181, 184, 193, 200, 208, 212, 214, 236, 245, 264, 265, 274, 291, 318, 322, 328, 342, 352, 367, 459, 469, 556, 563, 600, 607, 609, 612, 617, 621, 753, 762, 763, 767, 928, 928, 935, 936, 1197, 1231, 1235, 1241, 1258, 1261, 1263, 1313], "highest_polar_longitudinal_frequency_cm-1": 1373}, "structure": {"cell": {"a": 25.793, "b": 7.285, "c": 8.008, "beta": 105.55}, "sites": [["Ba", "4e", 0, 0.0692, 0.25], ["Ba", "8f", 0.0747, 0.3893, 0.6651], ["Ba", "8f", 0.1675, 0.0935, 0.4035], ["Zn", "8f", 0.1911, 0.3456, 0.0167], ["B", "8f", 0.0767, 0.1929, 0.03], ["B", "8f", 0.225, 0.3477, 0.7239], ["O", "8f", 0.0244, 0.2525, 0.9605], ["O", "8f", 0.0874, 0.0168, 0.0912], ["O", "8f", 0.1171, 0.3184, 0.0282], ["O", "8f", 0.182, 0.2739, 0.7721], ["O", "8f", 0.2179, 0.4093, 0.556], ["O", "8f", 0.2242, 0.1438, 0.1644], ["F", "8f", 0.0776, 0.3123, 0.3512]], "relaxed_in": "r²SCAN", "starting_structure": "a calculated one from the Materials Project"}, "ground_state": {"method": "r²SCAN", "program": "dft", "energy_above_hull_meV_per_atom": 0, "magnetic_order": "none"}, "notes_on_the_results": {"notes": ["Of the 7.46 that the ions add to the mean permittivity, 0.78 comes from the vibration at 180 cm⁻¹ (kinetic energy 53% O, 14% F, 14% Ba and 12% Zn) and 0.67 from that at 198 cm⁻¹ (71% O and 12% Zn). The lowest vibration that adds 0.1 or more is at 74 cm⁻¹ (78% Ba and 11% Zn), and adds 0.21. The polar vibrations' mean frequency, weighted by what each adds and taken over inverse squares, is 147 cm⁻¹. That leaves out those under 65 cm⁻¹, which together add only 0.06.", "The lowest optical vibration's kinetic energy is 75% Ba and 11% O, and the highest one's 71% B and 29% O.", "The structure's symmetry forbids piezoelectricity."]}, "run_times": {"this_property": ["r²SCAN DFPT Γ-point phonons, permittivity and Born charges with their ground state (50 atoms, 15 k-points, further k-points of its own for the field's response): 2.7 min on 16 vCPUs (AMD EPYC)."]}}